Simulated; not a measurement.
{"formula": "SrSnN2", "space_group": "I-42d", "property": "phonon spectrum", "method": {"name": "harmonic phonons by finite displacements in r²SCAN", "program": "Our DFT code for the forces and phonopy 4.13 for the interpolation, with our own scripts for the force constants and sums", "known_error": "In our tests of r²SCAN, 11 of 136 crystals with a measured structure had an imaginary mode, and in 7 crystals whose lowest mode was at 20i to 73i cm⁻¹, VASP's lay within 9 cm⁻¹ of it."}, "notes": ["The force constants are from frozen waves at 4 distinct wavevectors, on a superlattice that is at least 11 Å across.", "The LO–TO splitting is from Born charges and ε∞ found by perturbation theory in our DFT code with r²SCAN.", "The optical frequencies at Γ are without the shift of the longitudinal modes.", "The zone's boundary is listed only where a wave doubles the cell.", "The dispersion's lines are in the reciprocal axes of the conventional cell, and run from Γ up to the wave that doubles the primitive cell. A point with * is interpolated, which is least sure for the lowest branches, and can make a real mode imaginary. At ζ = 0 the longitudinal modes have their shift for that direction.", "A negative frequency is an imaginary one.", "Wavevectors q are in the reciprocal axes of the conventional cell.", "The values leave out spin–orbit coupling.", "The remaining notes are on the crystal's structure and ground state.", "The gap in r²SCAN is typically 20 to 30% too narrow, by our tests."], "caution": "Some of these results are doubtful; see the notes after them.", "structure": {"cell": {"a": 5.926, "c": 7.742}, "sites": [["Sr", "4a", 0, 0, 0], ["Sn", "4b", 0, 0, 0.5], ["N", "8d", 0.3167, 0.25, 0.125]], "relaxed_in": "r²SCAN", "starting_structure": "a calculated one from the Alexandria database"}, "values": {"has_imaginary_modes": true, "most_imaginary_frequency_cm-1": -38, "most_imaginary_at": "q = (0, 0, 1)", "highest_frequency_cm-1": 698, "optical_frequencies_at_gamma_cm-1": [112, 121, 159, 159, 164, 164, 198, 204, 204, 234, 234, 258, 267, 479, 479, 492, 530, 604, 641, 641, 676], "highest_longitudinal_frequency_at_gamma_cm-1": 698, "frequencies_at_zone_boundary_cm-1": {"q = (0, 0, 1)": [-38, -38, 64, 64, 121, 121, 130, 130, 139, 139, 221, 221, 243, 243, 341, 341, 504, 504, 515, 515, 627, 627, 678, 678], "q = (1/2, 0, 1/2)": [21, 62, 86, 101, 101, 113, 155, 168, 170, 177, 194, 211, 259, 269, 274, 293, 465, 499, 515, 547, 615, 637, 680, 682], "q = (1/2, 1/2, 0)": [56, 56, 98, 98, 117, 117, 133, 133, 175, 175, 208, 208, 241, 241, 297, 297, 471, 471, 542, 542, 618, 618, 683, 683]}, "dispersion_cm-1": {"(ζ, 0, 0)": {"ζ = 0": [0, 0, 0, 112, 121, 159, 163, 164, 167, 198, 204, 208, 234, 252, 258, 267, 479, 492, 530, 563, 604, 641, 676, 698], "ζ = 1/4*": [-31, 40, 89, 104, 105, 151, 153, 158, 165, 195, 201, 210, 242, 259, 266, 266, 480, 483, 525, 563, 604, 639, 678, 694], "ζ = 1/2*": [-36, 56, 71, 94, 124, 128, 141, 155, 167, 177, 199, 220, 241, 248, 290, 296, 471, 486, 519, 559, 609, 636, 681, 686], "ζ = 3/4*": [15, 36, 63, 66, 108, 109, 128, 138, 157, 171, 224, 228, 231, 236, 325, 327, 478, 497, 516, 543, 620, 630, 680, 680], "ζ = 1": [-38, -38, 64, 64, 121, 121, 130, 130, 139, 139, 221, 221, 243, 243, 341, 341, 504, 504, 515, 515, 627, 627, 678, 678]}, "(ζ, ζ, 0)": {"ζ = 0": [0, 0, 0, 112, 121, 159, 163, 164, 167, 198, 204, 208, 234, 252, 258, 267, 479, 492, 530, 563, 604, 641, 676, 698], "ζ = 1/8*": [33, 39, 42, 109, 112, 154, 160, 162, 165, 198, 202, 205, 244, 249, 265, 267, 478, 488, 529, 563, 605, 639, 677, 696], "ζ = 1/4*": [56, 74, 75, 92, 115, 142, 143, 147, 162, 195, 201, 206, 247, 249, 275, 280, 476, 478, 528, 560, 608, 633, 678, 692], "ζ = 3/8*": [57, 70, 91, 102, 120, 121, 131, 145, 152, 190, 203, 210, 242, 244, 291, 292, 472, 473, 532, 553, 612, 626, 680, 687], "ζ = 1/2": [56, 56, 98, 98, 117, 117, 133, 133, 175, 175, 208, 208, 241, 241, 297, 297, 471, 471, 542, 542, 618, 618, 683, 683]}, "(0, 0, ζ)": {"ζ = 0": [0, 0, 0, 121, 132, 159, 159, 164, 164, 198, 204, 204, 234, 234, 267, 369, 479, 479, 492, 530, 641, 641, 660, 676], "ζ = 1/4*": [29, 29, 39, 109, 126, 142, 142, 166, 166, 191, 211, 211, 235, 235, 282, 367, 483, 483, 494, 527, 639, 639, 662, 677], "ζ = 1/2*": [53, 53, 75, 85, 111, 112, 112, 159, 159, 176, 221, 221, 236, 236, 309, 361, 495, 495, 496, 519, 635, 635, 667, 678], "ζ = 3/4*": [35, 35, 65, 82, 105, 105, 114, 145, 145, 159, 223, 223, 240, 240, 329, 351, 499, 509, 509, 510, 630, 630, 673, 679], "ζ = 1": [-38, -38, 64, 64, 121, 121, 130, 130, 139, 139, 221, 221, 243, 243, 341, 341, 504, 504, 515, 515, 627, 627, 678, 678]}}, "density_of_states": {"bin_width_cm-1": 40, "percent_of_modes": [3, 8, 11, 12, 8, 9, 8, 6, 1, 0, 0, 5, 6, 6, 0, 8, 3, 6], "percent_imaginary": 0.4}, "mean_frequency_cm-1": null, "zero_point_energy_meV_per_atom": null, "vibrational_entropy_J_per_K_mol_atoms": null, "isochoric_heat_capacity_J_per_K_mol_atoms": null}, "ground_state": {"method": "r²SCAN", "program": "our DFT code", "energy_above_hull_meV_per_atom": 0, "magnetic_order": "none"}, "notes_on_the_results": {"notes": ["There are imaginary modes at 1 of the 4 wavevectors that were calculated. The lowest calculated mode is 38i cm⁻¹ at the zone-boundary point q = (0, 0, 1). It has 56% of its kinetic energy on Sr, 32% on N and 13% on Sn. N moves furthest. So the crystal would distort at 0 K, unless zero-point motion prevents it. Heat can make such a structure stable, which harmonic phonons can't show.", "The sums over the modes don't count as values, since they need every mode to be real. With every imaginary mode, which is 0.4% of all, taken as a real one of the same size, the sums over the zone give a mean frequency of 303 cm⁻¹, a zero-point energy of 56.4 meV per atom, and at 298 K an entropy of 25.8 and a heat capacity of 20.1 J/(K·mol of atoms). The lowest gap in the spectrum runs from 369 to 465 cm⁻¹."]}, "run_times": {"this_property": ["Our DFT code, r²SCAN single point, 9 runs (8 atoms, 6×6×6 k-mesh): 13 to 25 s each on 4 vCPUs (AMD EPYC), summing to 2.7 min.", "Our DFT code, r²SCAN single point, 22 runs (16 atoms, 108 k-points): 10 to 17 s each on 16 vCPUs (AMD EPYC), summing to 4.6 min.", "Our DFT code, r²SCAN DFPT permittivity and Born charges with their ground state (8 atoms, 5×5×5 k-mesh, further k-points of its own for the field's response): 36 s on 4 vCPUs (AMD EPYC).", "phonopy, phonon spectrum and thermal properties from given force constants (8 atoms): 2 s on 4 vCPUs (AMD EPYC).", "phonopy, phonon density of states from given force constants (8 atoms): 2 s on 4 vCPUs (AMD EPYC).", "phonopy, phonon dispersion from given force constants (8 atoms): 2 s on 4 vCPUs (AMD EPYC).", "Together these used 88 vCPU-minutes."]}}